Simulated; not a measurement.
{"layers_of": "Si", "formula": "Si", "series": "Only the coverage changes.", "face": "Ni(111)", "about": "Part of a network of reactions for the thermal atomic layer deposition of Ni on itself. The slab was cut from the crystal at rev-vdW-DF2's lattice (a = 3.497 Å), and is 6.1 Å thick, with its lowest 50% of atoms held. It's a magnet in rev-vdW-DF2, with up to 0.7 μB on an atom, and the learned potentials that proposed its structures take no spin. In rev-vdW-DF2's tests of this slab with Cl, CO and an adatom, a finer k-mesh than the energies' moved an energy of adsorption by up to 0.01 eV (0.8%), a wider cell (where the site was the same) by 0.007 eV (0.4%), and more held layers by 0.01 eV (0.6%), where the percentages are of those energies' mean size. r²SCAN+rVV10 makes the clean slab a stronger magnet than rev-vdW-DF2 does (0.81 μB an atom against 0.65), and can stand apart on it: counted from CH₄ and H₂, it puts a C atom 0.48 eV higher, against at most 0.13 on the pure metals without spin.", "method": "Plane-wave PAW DFT in our DFT code. rev-vdW-DF2 made the structures and vibrations, from starts that learned potentials proposed, and r²SCAN+rVV10, optB88-vdW and RPBE are single points on those structures. optB88-vdW is close kin to rev-vdW-DF2, so their agreement shows little. RPBE has no dispersion, so it binds large fragments too weakly, to the slab and to each other. A star marks what is adsorbed. Energies are electronic, with no zero-point energy unless they say so. PET-MAD ran with D3 dispersion. The slab is Ni64, with its lowest 32 atoms held, in a cell of 0.85 nm² by 22.5 Å, with a dipole correction. Its k-mesh is 2×2 shifted for structures and 3×3 shifted for energies, which are extrapolated from a Gaussian smearing of 0.2 eV. Each energy had a search for lower electronic states. rev-vdW-DF2's also tested for a magnet, and the other methods have spin only where it found one. Each layer is the lowest that was found with every copy whole and touching the slab, and with no atom of the slab over about 1.8 Å from its site. It has to repeat with the cell, so an order that doesn't fit is missed. Copies may not come within bonding distance, of about 1.25 single bonds, except by metal, Si or B atoms, or as bare P. Nothing here tests a layer against breaking up, or against a compound of the film.", "known_errors": ["Against 9 binding energies of H, O and small molecules on Ru, Rh and Ir, derived from measurements, the mean absolute error was 0.33 eV (29% of the mean size) in rev-vdW-DF2, 0.49 (43%) in r²SCAN+rVV10, 0.33 (29%) in optB88-vdW and 0.29 (25%) in RPBE. In rev-vdW-DF2, all of them were too strong. RPBE's error is mostly that of NH₃ and two alkanes, which it binds too weakly or not at all. In rev-vdW-DF2, 7 differences between them of over 0.2 eV (0.61 on average) were 25% off, and 100% had the right sign. So rev-vdW-DF2 missed our pass mark (0.2 eV and 25%, with differences under 50% off and 85% right in sign). Trends between faces are barely tested. No measured case had a halogen, a precursor or a large ligand, or was on Mo or a compound.", "Against the 7 densest layers seen in vacuum on Ru and Rh, the mean absolute error was 0.10 of a layer (17% of the mean size) in rev-vdW-DF2, 0.14 (23%) in r²SCAN+rVV10, 0.10 (17%) in optB88-vdW and 0.08 (14%) in RPBE. Ours end where one more molecule binds by under 30 kT, partly at assumed temperatures, and Cl's and Br's were 56% and 31% too dense in rev-vdW-DF2, though slow sticking may limit the measured ones. Against 2 measured falls of binding with coverage on Ru, the mean absolute error was 0.18 eV (41% of the mean size) in rev-vdW-DF2, 0.15 (34%) in r²SCAN+rVV10, 0.18 (40%) in optB88-vdW and 0.07 (16%) in RPBE. So rev-vdW-DF2 met our pass mark (20% in the layers, and 0.2 eV and 50% in the falls). No measured case was of a large ligand, or on Mo or a compound.", "For 42 random fragments and faces, a search twice as long from another seed differed by 0.010 eV a copy on average over 216 counts (4% of their mean change with coverage), and 0.24 at worst, where no atom of the slab had moved by over 0.8 Å. Where one had, it was 0.037 eV a copy on average over 69 counts (11% of their mean change with coverage), and 0.23 at worst.", "In 54 random cases with no spin in the narrower cells, VASP's r²SCAN+rVV10 gave the changes in a copy's mean energy with coverage within 0.011 eV of this program's on average (2.4% of their mean size), and 0.05 eV at worst."], "search": "At each count the learned potential PET-MAD began 64 to 96 relaxations, of ordered and random arrangements and of changes to the lowest. Another learned potential also ranked the lowest, with short anneals. DFT relaxed up to 7 of each count, and a lower one may exist.", "reaction": "SiH4(g) → Si* + 2 H2(g)", "how_to_read": "A further copy's energy is the mean for those added since the row before. Structures have z from the clean slab's highest atom. Only the last listed copy vibrates, with everything else still, and it needn't be a typical one.", "clean_face_in_rev-vdW-DF2": {"sides_Å": [[9.89, 0.0], [-4.95, 8.57]], "repeats_of_its_smallest_cell": 16, "work_function_eV": 5.33, "highest_atoms_Å": "Ni 1.24 0.71 -2.00; Ni 0.00 2.85 -2.00; Ni -1.23 5.00 -2.00; Ni -2.47 7.14 -2.00; Ni 3.71 0.71 -2.00; Ni 2.48 2.85 -2.00; Ni 1.24 4.99 -2.00; Ni 0.00 7.14 -2.00; Ni 6.18 0.71 -2.00; Ni 4.95 2.85 -2.00; Ni 3.71 4.99 -2.00; Ni 2.48 7.14 -2.00; Ni 8.66 0.71 -2.00; Ni 7.42 2.85 -2.00; Ni 6.18 4.99 -2.00; Ni 4.95 7.14 -2.00; Ni 0.00 0.00 0.00; Ni -1.23 2.14 0.00; Ni -2.47 4.28 0.00; Ni -3.71 6.42 0.00; Ni 2.47 0.00 0.00; Ni 1.24 2.14 0.00; Ni 0.00 4.28 0.00; Ni -1.23 6.42 0.00; Ni 4.95 0.00 0.00; Ni 3.71 2.14 0.00; Ni 2.47 4.28 0.00; Ni 1.24 6.42 0.00; Ni 7.42 0.00 0.00; Ni 6.18 2.14 0.00; Ni 4.95 4.28 0.00; Ni 3.71 6.42 0.00"}, "layers": [{"copies": 1, "per_nm²": 1.2, "each_further_copy_eV": {"rev-vdW-DF2": -0.85, "r²SCAN+rVV10": -0.66, "optB88-vdW": -0.76, "RPBE": -0.43, "range": "0.42 eV, 62% of their mean size (0.19 eV without RPBE)", "signs": "agree"}, "in_rev-vdW-DF2": {"copies_by_their_bonds": {"Si to 3 Ni": 1}, "bonds_to_the_slab_Å": {"Si–Ni": "2.21 to 2.22"}, "mean_bader_charge_e": 0.53, "work_function_eV": 5.2, "moment_of_the_cell_μB": {"clean": 41.45, "with_it": 40.05}, "largest_move_of_a_slab_atom_Å": 0.05, "the_last_copy's_wavenumbers_cm-1": "170 173 334", "structure_Å": "Si -1.22 3.56 1.71"}}, {"copies": 4, "per_nm²": 4.7, "each_further_copy_eV": {"rev-vdW-DF2": -0.96, "r²SCAN+rVV10": -0.86, "optB88-vdW": -0.82, "RPBE": -0.61, "range": "0.35 eV, 43% of their mean size (0.14 eV without RPBE)", "signs": "agree"}, "mean_of_all_copies_eV": {"rev-vdW-DF2": -0.93, "r²SCAN+rVV10": -0.81, "optB88-vdW": -0.8, "RPBE": -0.57}, "in_rev-vdW-DF2": {"copies_by_their_bonds": {"Si to 3 Ni": 4}, "bonds_to_the_slab_Å": {"Si–Ni": "2.26 to 2.34"}, "to_the_nearest_other_copy_Å": "2.58 to 2.59", "contacts_of_bonding_length_between_copies": {"Si–Si": 4}, "mean_bader_charge_e": 0.34, "work_function_eV": 5.06, "moment_of_the_cell_μB": {"clean": 41.45, "with_it": 37.41}, "largest_move_of_a_slab_atom_Å": 0.09, "the_last_copy's_wavenumbers_cm-1": "183 206 285", "structure_Å": "Si 2.41 7.02 1.80; Si 3.80 -0.62 1.80; Si 0.15 5.71 1.81; Si 6.06 0.70 1.80"}}, {"copies": 6, "per_nm²": 7.1, "each_further_copy_eV": {"rev-vdW-DF2": -0.95, "r²SCAN+rVV10": -0.92, "optB88-vdW": -0.8, "RPBE": -0.58, "range": "0.37 eV, 46% of their mean size (0.15 eV without RPBE)", "signs": "agree"}, "mean_of_all_copies_eV": {"rev-vdW-DF2": -0.94, "r²SCAN+rVV10": -0.85, "optB88-vdW": -0.8, "RPBE": -0.57}, "in_rev-vdW-DF2": {"copies_by_their_bonds": {"Si to 3 Ni": 6}, "bonds_to_the_slab_Å": {"Si–Ni": "2.24 to 2.37"}, "to_the_nearest_other_copy_Å": "2.59 to 2.65", "contacts_of_bonding_length_between_copies": {"Si–Si": 7}, "mean_bader_charge_e": 0.32, "work_function_eV": 5.03, "moment_of_the_cell_μB": {"clean": 41.45, "with_it": 35.96}, "largest_move_of_a_slab_atom_Å": 0.13, "the_last_copy's_wavenumbers_cm-1": "189 206 272", "structure_Å": "Si 6.01 5.06 1.84; Si 3.80 3.70 1.81; Si 6.09 7.76 1.82; Si -1.15 0.51 1.80; Si 5.08 1.44 1.81; Si 7.32 2.73 1.85"}}, {"copies": 8, "per_nm²": 9.4, "each_further_copy_eV": {"rev-vdW-DF2": -1.04, "r²SCAN+rVV10": -1.13, "optB88-vdW": -0.88, "RPBE": -0.73, "range": "0.40 eV, 42% of their mean size (0.25 eV without RPBE)", "signs": "agree"}, "mean_of_all_copies_eV": {"rev-vdW-DF2": -0.96, "r²SCAN+rVV10": -0.92, "optB88-vdW": -0.82, "RPBE": -0.61}, "in_rev-vdW-DF2": {"copies_by_their_bonds": {"Si to 3 Ni": 8}, "bonds_to_the_slab_Å": {"Si–Ni": "2.24 to 2.38"}, "to_the_nearest_other_copy_Å": "2.47 to 2.48", "contacts_of_bonding_length_between_copies": {"Si–Si": 10}, "mean_bader_charge_e": 0.26, "work_function_eV": 4.91, "moment_of_the_cell_μB": {"clean": 41.45, "with_it": 34.98}, "largest_move_of_a_slab_atom_Å": 0.09, "the_last_copy's_wavenumbers_cm-1": "170 283 301", "structure_Å": "Si -1.20 4.98 1.94; Si 3.74 4.99 1.94; Si 0.03 7.12 1.94; Si 2.51 7.16 1.84; Si 0.00 2.81 1.84; Si 3.64 0.63 1.80; Si 2.50 2.83 1.94; Si 6.22 5.09 1.80"}}, {"copies": 10, "per_nm²": 11.8, "each_further_copy_eV": {"rev-vdW-DF2": -1.21, "r²SCAN+rVV10": -1.32, "optB88-vdW": -1.01, "RPBE": -0.91, "range": "0.41 eV, 37% of their mean size (0.31 eV without RPBE)", "signs": "agree"}, "mean_of_all_copies_eV": {"rev-vdW-DF2": -1.01, "r²SCAN+rVV10": -1.0, "optB88-vdW": -0.86, "RPBE": -0.67}, "in_rev-vdW-DF2": {"copies_by_their_bonds": {"Si to 3 Ni": 10}, "bonds_to_the_slab_Å": {"Si–Ni": "2.27 to 2.39"}, "to_the_nearest_other_copy_Å": "2.45 to 2.57", "contacts_of_bonding_length_between_copies": {"Si–Si": 15}, "mean_bader_charge_e": 0.22, "work_function_eV": 4.88, "moment_of_the_cell_μB": {"clean": 41.45, "with_it": 35.09}, "largest_move_of_a_slab_atom_Å": 0.11, "the_last_copy's_wavenumbers_cm-1": "234 237 277", "structure_Å": "Si -1.21 4.98 1.97; Si 3.72 4.98 1.97; Si 0.03 7.12 1.97; Si 2.48 7.12 1.97; Si 0.02 2.86 1.97; Si 3.48 0.56 1.89; Si 8.91 0.56 1.89; Si 2.49 2.86 1.97; Si 6.20 5.27 1.89; Si -3.69 7.84 1.78"}}, {"copies": 11, "per_nm²": 13.0, "each_further_copy_eV": {"rev-vdW-DF2": -0.52, "r²SCAN+rVV10": -0.33, "optB88-vdW": -0.37, "RPBE": -0.03, "range": "0.49 eV, 157% of their mean size (0.19 eV without RPBE)", "signs": "too near zero to tell"}, "mean_of_all_copies_eV": {"rev-vdW-DF2": -0.97, "r²SCAN+rVV10": -0.94, "optB88-vdW": -0.81, "RPBE": -0.61}, "in_rev-vdW-DF2": {"copies_by_their_bonds": {"Si to 3 Ni": 11}, "bonds_to_the_slab_Å": {"Si–Ni": "2.27 to 2.42"}, "to_the_nearest_other_copy_Å": "2.40 to 2.49", "contacts_of_bonding_length_between_copies": {"Si–Si": 15}, "mean_bader_charge_e": 0.23, "work_function_eV": 4.89, "moment_of_the_cell_μB": {"clean": 41.45, "with_it": 34.38}, "largest_move_of_a_slab_atom_Å": 0.66, "the_last_copy's_wavenumbers_cm-1": "221 235 283", "structure_Å": "Si 3.83 0.66 1.87; Si -0.06 1.20 1.92; Si 0.76 3.53 1.99; Si 3.99 3.17 1.98; Si -2.47 7.14 1.97; Si 4.95 7.26 1.88; Si 6.41 3.60 1.91; Si -1.33 4.92 1.87; Si 1.10 8.03 1.91; Si 7.43 1.43 1.97; Si 2.69 6.15 1.99"}}, {"copies": 12, "per_nm²": 14.2, "each_further_copy_eV": {"rev-vdW-DF2": -0.47, "r²SCAN+rVV10": -0.56, "optB88-vdW": -0.38, "RPBE": -0.31, "range": "0.25 eV, 58% of their mean size (0.18 eV without RPBE)", "signs": "agree"}, "mean_of_all_copies_eV": {"rev-vdW-DF2": -0.93, "r²SCAN+rVV10": -0.91, "optB88-vdW": -0.78, "RPBE": -0.59}, "in_rev-vdW-DF2": {"copies_by_their_bonds": {"Si to 3 Ni": 11, "Si to 1 Ni": 1}, "bonds_to_the_slab_Å": {"Si–Ni": "2.26 to 2.78"}, "to_the_nearest_other_copy_Å": "2.35 to 2.48", "contacts_of_bonding_length_between_copies": {"Si–Si": 18}, "mean_bader_charge_e": 0.19, "work_function_eV": 4.82, "moment_of_the_cell_μB": {"clean": 41.45, "with_it": 34.75}, "largest_move_of_a_slab_atom_Å": 0.53, "the_last_copy_is_bonded": "Si to 3 Ni", "the_last_copy's_wavenumbers_cm-1": "219 270 358", "structure_Å": "Si 0.01 2.85 1.98; Si -1.35 4.91 1.89; Si 6.33 3.76 1.91; Si -1.57 7.40 2.01; Si 4.96 5.70 1.94; Si 2.59 5.48 1.91; Si -3.94 7.86 1.91; Si 8.80 0.63 1.88; Si 2.48 3.00 1.88; Si 4.74 1.95 2.01; Si 4.96 -0.01 3.31; Si 1.81 7.77 2.01"}}, {"copies": 13, "per_nm²": 15.3, "each_further_copy_eV": {"rev-vdW-DF2": 0.42, "r²SCAN+rVV10": 0.82, "optB88-vdW": 0.76, "RPBE": 0.75, "range": "0.40 eV, 58% of their mean size (0.40 eV without RPBE)", "signs": "agree"}, "mean_of_all_copies_eV": {"rev-vdW-DF2": -0.82, "r²SCAN+rVV10": -0.77, "optB88-vdW": -0.66, "RPBE": -0.48}, "in_rev-vdW-DF2": {"copies_by_their_bonds": {"Si to 3 Ni": 11, "no bond to the slab": 1, "Si to 4 Ni": 1}, "bonds_to_the_slab_Å": {"Si–Ni": "2.25 to 2.85"}, "to_the_nearest_other_copy_Å": "2.36 to 2.49", "contacts_of_bonding_length_between_copies": {"Si–Si": 22}, "mean_bader_charge_e": 0.2, "work_function_eV": 4.86, "moment_of_the_cell_μB": {"clean": 41.45, "with_it": 32.86}, "largest_move_of_a_slab_atom_Å": 0.48, "the_last_copy_is_bonded": "Si to 3 Ni", "the_last_copy's_wavenumbers_cm-1": "202 242 269", "structure_Å": "Si -1.43 5.07 1.87; Si 7.73 1.63 1.96; Si 6.30 3.79 2.01; Si 2.46 2.90 1.91; Si -0.13 8.54 3.40; Si 2.46 5.34 1.90; Si 1.51 7.54 2.02; Si -0.07 2.99 1.92; Si 4.70 1.91 2.01; Si 4.86 5.72 2.00; Si -1.71 7.52 1.92; Si 1.29 0.48 1.85; Si 4.02 8.00 2.01"}}, {"copies": 14, "per_nm²": 16.5, "each_further_copy_eV": {"rev-vdW-DF2": 0.51, "r²SCAN+rVV10": 0.24, "optB88-vdW": 1.11, "RPBE": 0.62, "range": "0.87 eV, 140% of their mean size (0.87 eV without RPBE)", "signs": "agree"}, "mean_of_all_copies_eV": {"rev-vdW-DF2": -0.73, "r²SCAN+rVV10": -0.7, "optB88-vdW": -0.53, "RPBE": -0.41}, "in_rev-vdW-DF2": {"copies_by_their_bonds": {"Si to 3 Ni": 14}, "bonds_to_the_slab_Å": {"Si–Ni": "2.27 to 2.49"}, "to_the_nearest_other_copy_Å": "2.43 to 2.53", "contacts_of_bonding_length_between_copies": {"Si–Si": 36}, "mean_bader_charge_e": 0.2, "work_function_eV": 4.75, "moment_of_the_cell_μB": {"clean": 41.45, "with_it": 31.89}, "largest_move_of_a_slab_atom_Å": 0.13, "the_last_copy's_wavenumbers_cm-1": "204 236 309", "structure_Å": "Si 0.01 7.13 2.03; Si 5.83 4.78 1.95; Si 7.36 2.87 2.03; Si 3.73 1.13 1.95; Si -1.21 4.99 2.04; Si 8.68 0.70 2.03; Si 1.57 4.80 1.96; Si 6.14 0.76 2.03; Si 4.95 7.04 2.01; Si -2.45 7.12 2.03; Si 0.10 2.87 2.02; Si 3.71 3.57 1.76; Si 1.32 0.76 2.01; Si 2.51 7.05 2.02"}}, {"copies": 16, "per_nm²": 18.9, "each_further_copy_eV": {"rev-vdW-DF2": 0.72, "r²SCAN+rVV10": 0.31, "optB88-vdW": 1.13, "RPBE": 0.84, "range": "0.82 eV, 109% of their mean size (0.82 eV without RPBE)", "signs": "agree"}, "mean_of_all_copies_eV": {"rev-vdW-DF2": -0.55, "r²SCAN+rVV10": -0.57, "optB88-vdW": -0.33, "RPBE": -0.25}, "in_rev-vdW-DF2": {"copies_by_their_bonds": {"Si to 3 Ni": 16}, "bonds_to_the_slab_Å": {"Si–Ni": "2.41"}, "to_the_nearest_other_copy_Å": "2.47", "contacts_of_bonding_length_between_copies": {"Si–Si": 48}, "mean_bader_charge_e": 0.16, "work_function_eV": 4.51, "moment_of_the_cell_μB": {"clean": 41.45, "with_it": 31.24}, "largest_move_of_a_slab_atom_Å": 0.07, "the_last_copy's_wavenumbers_cm-1": "182 310 310", "structure_Å": "Si 6.20 3.56 2.01; Si -1.22 7.84 2.01; Si 7.43 1.42 2.01; Si 1.25 3.56 2.01; Si -3.69 7.84 2.01; Si 4.96 5.70 2.01; Si 0.02 5.70 2.01; Si 3.72 7.84 2.01; Si 0.02 1.42 2.01; Si 2.49 5.70 2.01; Si -1.22 3.56 2.01; Si -2.46 5.70 2.01; Si 2.49 1.42 2.01; Si 1.25 7.84 2.01; Si 3.72 3.56 2.01; Si 4.96 1.42 2.01"}}], "denser_layers": "With 17 copies PET-MAD's relaxations left no such layer: a copy rose out of contact with the slab (32 starts). DFT didn't try that count. So the last row is where the search ended, and a real layer may saturate before or after it.", "unevenness": "In rev-vdW-DF2 these counts lie above patches of a thinner and a denser layer: 4 (0.33 eV a cell), 6 (0.46 eV a cell), 8 (0.40 eV a cell). Either the copies gather into islands, or the cell or the search missed a lower arrangement.", "lower_structures": ["In rev-vdW-DF2, with 13 in the cell, a start in which a copy rose out of contact with the slab ended 0.27 eV a cell lower, so that layer is at best metastable.", "In rev-vdW-DF2, with 14 in the cell, a start in which a copy rose out of contact with the slab ended 0.74 eV a cell lower, so that layer is at best metastable."], "whether_the_methods_agree_on_further_copies": {"margin_eV": 0.05, "on_each_member's_sign": {"agree": 9, "disagree": 0, "too_close_to_tell": 1}, "on_each_pair's_order": {"agree": 39, "disagree": 2, "too_close_to_tell": 4}}, "run_times": ["a search for a fragment's layers with the learned potential PET-MAD (84 atoms): 2,005 s on 16 vCPUs (Intel Xeon).", "anneals by molecular dynamics, and relaxations with a learned potential, and not DFT, 10 runs (65 to 80 atoms): 94 to 138 s each on one shared H100.", "relaxations with a learned potential, and not DFT, 10 runs (65 to 80 atoms): 1 to 2 s each on one shared H100.", "rev-vdW-DF2 relaxation of a slab in our DFT code, 42 runs (64 to 80 atoms): 64 to 584 s each on 16 vCPUs (AMD EPYC, Intel Xeon).", "rev-vdW-DF2 single point on a slab in our DFT code, with a search for lower electronic states, 12 runs (64 to 80 atoms): 131 to 614 s each on 16 vCPUs (AMD EPYC, Intel Xeon).", "r²SCAN+rVV10 single point on a slab in our DFT code, with a search for lower electronic states, 11 runs (64 to 80 atoms): 328 to 1,184 s each on 16 vCPUs (AMD EPYC, Intel Xeon).", "optB88-vdW single point on a slab in our DFT code, with a search for lower electronic states, 11 runs (64 to 80 atoms): 136 to 705 s each on 16 vCPUs (AMD EPYC, Intel Xeon).", "RPBE single point on a slab in our DFT code, with a search for lower electronic states, 11 runs (64 to 80 atoms): 119 to 417 s each on 16 vCPUs (AMD EPYC, Intel Xeon).", "rev-vdW-DF2 force constants of an adsorbate by finite differences in our DFT code, 10 runs (65 to 80 atoms): 112 to 228 s each on 16 vCPUs (AMD EPYC, Intel Xeon)."]}